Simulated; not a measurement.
{"formula": "Bi2MgInO6", "space_group": "R3", "property": "orbital make-up of the electronic states", "method": {"name": "r²SCAN, with Löwdin's projections of the states", "program": "our DFT code", "known_error": "In our tests on 61 crystals, our DFT code and VASP agreed within 0.05 eV on a centre and 1 point on a share nine times in ten, but another choice of orbitals often changes a share by 10 to 60% of itself, and typically moves a centre by 0.1 eV, or by 0.3 for an early metal's d and 0.7 for a metal's p."}, "notes": ["Our DFT code projects the states on free atoms' orbitals, made orthogonal by Löwdin's method, and our own script averages over energy, so counts and shares are approximate.", "A shell's centre is the mean energy of the middle 80% of its filled states, over all its element's atoms, and its marks are the means around their 10% and 90% points. Its count includes its share of the bonds, so a formally empty shell has one too.", "What a shell has below the lowest energy that is counted, as in the 2s bands of N, O and F, is left out, so its count can be short.", "Energies are from the valence-band top, and states are counted down to −12 eV, or −17 for Bi 6s and In 5s. A shell may have gaps between its marks, so its centre is a mean and needn't be a level. Weight in a distant band can pull a mark far out, and the centre too.", "The shares of the highest filled and the lowest empty state are means over any states that are degenerate with them. Those within 0.3 eV can differ, since a flatter band nearby can outweigh that state.", "The rest of the states lies in shells that aren't named, such as most elements' outer s, or in no orbital, as between the atoms. Most metals' empty p shells aren't projected on, so their neighbours' counts and shares take in part of that weight.", "These states are calculated without spin–orbit coupling, which would split Bi 6p and In 5p.", "The remaining notes are on the crystal's structure and ground state.", "The gap of an oxide of Zn, Cd, In or tetravalent Sn in r²SCAN is often half the real one.", "r²SCAN can choose the wrong magnetic order, or give one to a crystal that really has none."], "caution": "The crystal's structure or ground state is in some doubt; see the notes after the results.", "values": {"filled_shells": {"Bi 6s": {"electrons_per_atom": 1.6, "centre_eV": -8.56, "lower_mark_eV": -10.2, "upper_mark_eV": -0.7}, "Bi 6p": {"electrons_per_atom": 1.3, "centre_eV": -3.99, "lower_mark_eV": -5.2, "upper_mark_eV": -2.3}, "In 5s": {"electrons_per_atom": 0.5, "centre_eV": -5.54, "lower_mark_eV": -5.9, "upper_mark_eV": -3.6}, "In 5p": {"electrons_per_atom": 0.7, "centre_eV": -3.87, "lower_mark_eV": -6.6, "upper_mark_eV": -2.2}, "O 2p": {"electrons_per_atom": 5.0, "centre_eV": -2.78, "lower_mark_eV": -5.2, "upper_mark_eV": -1.0}}, "shares_within_0.3_eV_of_the_valence_band_top_percent": {"O 2p": 76, "Bi 6s": 18, "Bi 6p": 3, "the rest": 3}, "shares_within_0.3_eV_of_the_conduction_band_bottom_percent": {"O 2p": 71, "Bi 6s": 20, "Bi 6p": 4, "In 5p": 1, "the rest": 4}, "shares_of_the_highest_filled_state_percent": {"O 2p": 74, "Bi 6s": 20, "Bi 6p": 3, "In 5p": 1, "the rest": 3}, "shares_of_the_lowest_empty_state_percent": {"O 2p": 64, "Bi 6s": 18, "Bi 6p": 10, "In 5s": 2, "In 5p": 1, "the rest": 5}, "other_spins_edge_below_the_valence_band_top_eV": 0.01, "other_spins_edge_above_the_conduction_band_bottom_eV": 3.33, "top_and_bottom_have_opposite_spins": true}, "structure": {"cell": {"a": 5.666, "c": 14.565}, "sites": [["Bi", "3a", 0, 0, 0], ["Bi", "3a", 0, 0, 0.4911], ["Mg", "3a", 0, 0, 0.7106], ["In", "3a", 0, 0, 0.2133], ["O", "9b", 0.063, 0.6969, 0.2771], ["O", "9b", 0.0782, 0.3586, 0.7733]], "relaxed_in": "r²SCAN", "starting_structure": "a calculated one from the Alexandria database"}, "ground_state": {"method": "r²SCAN", "program": "our DFT code", "energy_above_hull_meV_per_atom": 85, "magnetic_order": "ferromagnetic", "kind_of_order_is_decided_in_this_method": false}, "notes_on_the_results": {"notes": ["The remaining notes are on the crystal's structure and ground state.", "The magnetic order is undecided, since the lowest states are too close to rank with confidence.", "The gap depends on the order: in r²SCAN and on the same k-points, another state, with opposed spins and no net moment, has a gap that is 0.08 eV wider.", "By the formula's charges, its Bi has a partly filled s shell, so in the real crystal those ions may split into two valences, and have no moments. In our tests the lowest forms of BaBiO₃, SrBiO₃ and BiO₂ had two Bi sites and no moments."]}, "run_times": {"this_property": ["Our DFT code, r²SCAN single point with density of states (10 atoms, 7×7×7 k-mesh, 12×12×12 k-mesh for the density of states, spin-polarised): 54 s on 16 vCPUs (AMD EPYC)."]}}